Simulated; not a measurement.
{"formula": "Fe2IrPt5", "space_group": "Pbam", "property": "Bader charges", "method": {"name": "r²SCAN, with Bader's analysis of the density", "program": "our DFT code", "known_error": "In our tests on over 100 crystals, our DFT code's and VASP's mean charges of an element differed by 0.01 e in the median, and by about 0.3 e at most, in perchlorates, where our DFT code's match a calculation with all the electrons."}, "notes": ["A Bader charge is not an oxidation state: in a salt it's usually smaller, and in an alloy it also counts how the atoms share the space.", "Our own script averages the atoms' charges, and gives any maximum of the density on a bond between two like atoms of a non-metal or metalloid to those atoms.", "Electrons between the atoms, as in an electride, count as an atom's unless the density has a maximum there.", "The values leave out spin–orbit coupling.", "The remaining notes are on the crystal's structure and ground state.", "r²SCAN puts the magnetic metals Cr, Fe and Co too low in energy beside many of their compounds, so one that has been made can seem unstable, most of all where that element is among its competing phases.", "r²SCAN can give a metal moments that are too large, or that the real one lacks, and can choose the wrong order."], "structure": {"cell": {"a": 5.517, "b": 11.028, "c": 3.812}, "sites": [["Fe", "4g", 0.2429, 0.1225, 0], ["Ir", "2b", 0, 0, 0.5], ["Pt", "2d", 0, 0.5, 0.5], ["Pt", "4g", 0.2503, 0.8771, 0], ["Pt", "4h", -0.0014, 0.2484, 0.5]], "relaxed_in": "r²SCAN", "starting_structure": "a calculated one from the Alexandria database"}, "values": {"mean_charges_e": {"Fe": 1.03, "Ir": -0.23, "Pt": -0.37}, "mean_basin_volumes_Å3": {"Fe": 9.4, "Ir": 15.9, "Pt": 16.3}}, "ground_state": {"method": "r²SCAN", "program": "our DFT code", "energy_above_hull_meV_per_atom": 13, "magnetic_order": "antiferromagnetic"}, "run_times": {"this_property": ["Our DFT code, r²SCAN single point with Bader charges (32 atoms, 210 k-points, spin-polarised): 62 s on 16 vCPUs (AMD EPYC)."]}}